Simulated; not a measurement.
{"formula": "Fe(AsF3)2(AsF6)2", "space_group": "P2_1/c", "property": "lattice thermal conductivity", "of": {"temperature_K": 600}, "method": {"name": "the phonons' Boltzmann equation with three-phonon, four-phonon and isotope scattering but none by spins, and wave-like tunnelling between branches, on forces from r²SCAN+U+rVV10", "program": "The DFT code, phono3py 4.13 and FourPhonon 1.3, with our own scripts for the force constants", "known_error": "In our tests near 300 K, some in PBEsol, crystals that were too anharmonic for this method or had imaginary modes came out at 0.3 to 4 times the measured value."}, "notes": ["The crystal is taken as perfectly ordered, and any mixing of its elements on one kind of site, as in a solid solution, would usually lower the conductivity, and greatly if their masses differ widely.", "The forces are those of the ferromagnetic state that was calculated, at 0 K. Heat that the spins carry is left out, and so is their scattering of phonons. That scattering would lower the lattice's part, above all where the spins are disordered. In our test at 300 K, MnF₂, MnO and MnTe, and NiO and Fe₂O₃ with a U, came out at 0.7 to 1.4 times their measured conductivities, but Cr₂O₃ at 3.4 times.", "An element's sites are numbered in the order in which the structure lists them.", "Wavevectors q are in the reciprocal axes of the conventional cell.", "The remaining notes are on the crystal's structure and ground state.", "In our tests on five chlorides and bromides, the gap in r²SCAN with a U was up to 1.5 eV too narrow. We have tested no fluoride, whose gap may be several eV too narrow.", "r²SCAN+U+rVV10 can choose the wrong magnetic order, or give one to a crystal that really has none."], "caution": "Some of these results are doubtful; see the notes after them.", "structure": {"cell": {"a": 7.181, "b": 12.197, "c": 9.791, "beta": 133.18}, "sites": [["Fe", "2a", 0, 0, 0], ["As", "2b", 0.5, 0, 0], ["As", "2d", 0.5, 0, 0.5], ["As", "4e", 0.0916, 0.2064, 0.5298], ["F", "4e", 0.0496, 0.7515, 0.6902], ["F", "4e", 0.0353, 0.1593, 0.0791], ["F", "4e", 0.2086, 0.0424, 0.9334], ["F", "4e", 0.2133, 0.0452, 0.4257], ["F", "4e", 0.337, 0.5431, 0.7681], ["F", "4e", 0.3284, 0.5437, 0.2741], ["F", "4e", 0.393, 0.2446, 0.6326], ["F", "4e", 0.4508, 0.6261, 0.0467], ["F", "4e", 0.5264, 0.1273, 0.9399]], "relaxed_in": "r²SCAN+U+rVV10 (U = 2.5 eV on Fe)", "starting_structure": "a calculated one from the Materials Project"}, "values": {"conductivity_W_per_m_K": null}, "ground_state": {"method": "r²SCAN+U+rVV10", "program": "dft", "energy_above_hull_meV_per_atom": 4, "magnetic_order": "ferromagnetic", "kind_of_order_is_decided_in_this_method": false}, "notes_on_the_results": {"notes": ["Those differ slightly, which adds to the error of any difference between the runs, and can by itself fail a check.", "The conductivity isn't settled, since at 600 K the calculated widths of its phonons are on average 28.2% of their frequencies, counting none as over 100%, and we trust this perturbation theory only up to 8%. Without four-phonon scattering, whose calculated rates are unsure once they are so high, the mean width would be 7.3%. The fitted force constants give no imaginary phonon.", "Much of the heat would pass by tunnelling between modes, which this method overestimates in a crystal of weakly bound layers, chains or molecules. The solution itself came to 0.79 W/(m K), as a mean over directions. That and the figures below may be far off, and count as no values. In our tests, crystals that were too anharmonic mostly came out at 0.4 to 0.9 times their measured conductivities, but CuI at 4 times. The force constants were fitted to the forces in 70 randomly displaced supercells, with Born charges found by perturbation theory with PBEsol+U, on the crystal as relaxed in that, with a U of 3.5 eV on Fe.", "By direction, the solution came to 0.80 W/(m K) along a, 0.71 along b and 0.80 along c, and its principal values are 0.71, 0.79 and 0.87. The lowest lies along b. The lowest isn't settled, since much of it is tunnelling between modes, which this method overestimates across weakly bound layers or chains.", "The heat capacity is 2.84 MJ/(m³ K). In displacements as large as classical thermal motion's, the cubic forces are 22% of the harmonic ones. The strongest bonds set that figure, which says little of a loosely held atom. Over all the modes, most of which carry little heat, the phonons' widths are on average 28.2% of their frequencies, and would be 7.3% without four-phonon scattering. Four-phonon collisions make 42% of the scattering of those that carry the heat.", "Half of the heat is carried by phonons below 66 cm⁻¹, and nine tenths below 553, in a spectrum that reaches 769. Half is carried by free paths of over 0.38 nm, in modes that hold 2.7% of the heat capacity. Half is carried by phonons that are faster than 1.4 km/s, and half by those that live longer than 0.38 ps. These medians follow whichever modes still carry the heat, so more scattering can raise them.", "By frequency, in steps of 100 cm⁻¹ from zero, the shares of the heat are 52, 8, 13, 7, 7, 7 and 5%, with 1% above 700. By branch, counted from the lowest at each wavevector, the first 6 carry 14, 16, 10, 3, 3 and 1%, and the other 132 together 53%.", "These are the 8 modes with the largest shares of the heat on this mesh of 105 wavevectors, each with its number of equivalent wavevectors, its frequency, speed and lifetime, and their joint share: branch 3 at q = (2/35, 0, −1/5), ×2, 23 cm⁻¹, 2.9 km/s, 1.8 ps, 3.0%; branch 2 at q = (0, 1/3, 0), ×2, 14 cm⁻¹, 1.4 km/s, 3.3 ps, 1.9%; branch 3 at q = (1/7, 0, 0), ×2, 28 cm⁻¹, 2.7 km/s, 1.0 ps, 1.8%; branch 2 at q = (2/35, 0, −1/5), ×2, 12 cm⁻¹, 1.9 km/s, 2.4 ps, 1.8%; branch 1 at q = (2/35, 1/3, −1/5), ×4, 18 cm⁻¹, 1.5 km/s, 1.7 ps, 1.6%; branch 2 at q = (1/5, 1/3, −1/5), ×4, 21 cm⁻¹, 1.4 km/s, 1.8 ps, 1.6%; branch 1 at q = (0, 1/3, 0), ×2, 13 cm⁻¹, 1.4 km/s, 2.5 ps, 1.5%; branch 2 at q = (2/35, 1/3, −1/5), ×4, 19 cm⁻¹, 1.5 km/s, 1.6 ps, 1.5%. The modes nearest Γ also stand for the longer waves that the mesh misses, so their shares, and those of the lowest frequencies, depend on the mesh. The four-phonon rates are sampled at random, so the lifetime and share of a mode that is scattered mostly that way can be far off.", "It would be 15% higher without four-phonon scattering, the same with one isotope of each element, and the same by relaxation times, which treat every collision as resisting the flow. Tunnelling between modes gives 88% of it, or 0.69 W/(m K), which is left out of the shares of the heat above. In grains of 100 nm, whose walls scatter every phonon, it is 0.79 W/(m K), or 100% as much. That includes 0.69 W/(m K) of tunnelling, which was calculated again with the walls' scattering added to the modes' widths. Of the heat in those grains, tunnelling aside, half is carried below 76 cm⁻¹ and nine tenths below 554, and the lowest three branches carry 39%. Tunnelling isn't calculated again for the mean values without four-phonon scattering and with one isotope of each element, but is held at 0.69 W/(m K).", "By the fitted force constants, the lowest optical mode at Γ is 30 cm⁻¹, moving the atoms mostly along a, with 50% of its kinetic energy on F, 36% on As (17% on As2 and 13% on As1) and 14% on Fe; and the lowest mode of the waves that double the cell, at q = (0, 1/2, 0), is 19 cm⁻¹, with 51% of its kinetic energy on F and 40% on As (18% on As3 and 11% on As1). Under 40 cm⁻¹ the fit can be off by tens of cm⁻¹, and can hide a weak instability. A mode can be low because its atoms are heavy, so these shares needn't show which atom is held most loosely.", "At 600 K its phonons are strongly damped. Heat then also shifts their frequencies, which is left out, and can change the value by a third or more.", "A separate calculation of its harmonic spectrum, by frozen waves, found no imaginary mode at its own wavevectors.", "The remaining notes are on the crystal's structure and ground state.", "The magnetic order is undecided, since the lowest states are too close to rank with confidence. The spins lie 7.2 Å or more apart and hardly couple, so they would be paramagnetic at all but the lowest temperatures.", "The gap depends on the order: in r²SCAN+U+rVV10 and on the same k-points, another state, with opposed spins and no net moment, has a gap that is 0.07 eV wider."]}, "run_times": {"this_property": ["Drawing of randomly displaced supercells: 8 s on 4 vCPUs (AMD EPYC).", "r²SCAN+U+rVV10 single point, 70 runs (spin-polarised): from 66 s (138 atoms, 2 k-points) to 27 min (230 atoms, 6 k-points) on 16 vCPUs, summing to 6.7 h.", "r²SCAN+U+rVV10 single point, with its SCF unconverged, 4 runs (2 k-points, spin-polarised): from 17 min (138 atoms) to 62 min (230 atoms) on 16 vCPUs (AMD EPYC), summing to 2.8 h.", "r²SCAN+U+rVV10 single point, 4 runs (2 k-points, spin-polarised): from 27 min (138 atoms) to 3.1 h (230 atoms) on 32 vCPUs (Intel Xeon), summing to 7.0 h.", "PBEsol+U single point, 2 runs (46 atoms, 16 k-points, spin-polarised): 17 to 21 s each on 16 vCPUs (AMD EPYC).", "PBEsol+U search for the lowest filling of the orbitals (46 atoms, 4 k-points, spin-polarised, light settings): 4.2 min on 4 vCPUs (AMD EPYC).", "PBEsol+U relaxation, 3 runs (46 atoms, spin-polarised): from 42 s (18 k-points, 2 steps) to 81 s (16 k-points, 11 steps) on 16 vCPUs (AMD EPYC), summing to 3.2 min.", "PBEsol+U single point with band energies, 2 runs (46 atoms, 60 k-points, spin-polarised): 44 s (bands at 45 k-points) and 78 s (bands at 46 k-points) on 16 vCPUs (AMD EPYC).", "PBEsol+U DFPT permittivity and Born charges with their ground state (46 atoms, 18 k-points, further k-points of its own for the field's response, spin-polarised): 7.6 min on 16 vCPUs (AMD EPYC).", "phono3py and FourPhonon, phonon Boltzmann transport with three-phonon scattering and randomly sampled four-phonon processes, after a fit of force constants to given forces (46 atoms, 105 three-phonon q-points): 25 min on 16 vCPUs (AMD EPYC).", "Together these used 386 vCPU-hours."]}}